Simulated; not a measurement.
{"formula": "LaNiIn4", "space_group": "Cmcm", "property": "orbital make-up of the electronic states", "method": {"name": "r²SCAN, with Löwdin's projections of the states", "program": "our DFT code", "known_error": "In our tests on 61 crystals, our DFT code and VASP agreed within 0.05 eV on a centre and 1 point on a share nine times in ten, but another choice of orbitals often changes a share by 10 to 60% of itself, and typically moves a centre by 0.1 eV, or by 0.3 for an early metal's d and 0.7 for a metal's p."}, "notes": ["Our DFT code projects the states on free atoms' orbitals, made orthogonal by Löwdin's method, and our own script averages over energy, so counts and shares are approximate.", "A shell's centre is the mean energy of the middle 80% of its filled states, over all its element's atoms, and its marks are the means around their 10% and 90% points. Its count includes its share of the bonds, so a formally empty shell has one too.", "Energies are from the Fermi level, and states are counted down to −12 eV, or −17 for La 5d, In 5s and In 5p. A shell may have gaps between its marks, so its centre is a mean and needn't be a level. Weight in a distant band can pull a mark far out, and the centre too.", "Densities of states are of both spins, and are converged to about 5%, except beside narrow peaks and in dips. Those at the Fermi level are averaged over about 0.1 eV, so beside a steep edge they take in its tail.", "The rest of the states lies in shells that aren't named, such as most elements' outer s, or in no orbital, as between the atoms. Most metals' empty p shells aren't projected on, so their neighbours' counts and shares take in part of that weight.", "The d shell of La is wide enough to take in part of the neighbours' states, so its weight in the filled states and at the Fermi level can be too high.", "The f shell of La is empty in the free atom, so its count is mixed in from other states, and its weight in the filled states and at the Fermi level depends much on the projection.", "These states are calculated without spin–orbit coupling, which would split In 5p."], "structure": {"cell": {"a": 4.497, "b": 16.949, "c": 7.24}, "sites": [["La", "4c", 0, 0.3831, 0.25], ["Ni", "4c", 0, 0.7263, 0.25], ["In", "4a", 0, 0, 0], ["In", "4c", 0, 0.5768, 0.25], ["In", "8f", 0, 0.1899, 0.0495]], "relaxed_in": "r²SCAN", "starting_structure": "a measured one from the Crystallography Open Database"}, "values": {"filled_shells": {"La 5d": {"electrons_per_atom": 2.3, "centre_eV": -2.31, "lower_mark_eV": -6.2, "upper_mark_eV": -0.5}, "La 4f": {"electrons_per_atom": 0.2, "centre_eV": -1.3, "lower_mark_eV": -3.9, "upper_mark_eV": -0.1}, "Ni 3d": {"electrons_per_atom": 8.9, "centre_eV": -1.84, "lower_mark_eV": -2.7, "upper_mark_eV": -1.1}, "In 5s": {"electrons_per_atom": 1.1, "centre_eV": -5.65, "lower_mark_eV": -8.6, "upper_mark_eV": -2.2}, "In 5p": {"electrons_per_atom": 2.0, "centre_eV": -3.09, "lower_mark_eV": -7.2, "upper_mark_eV": -0.8}}, "states_at_the_fermi_level_per_eV_per_atom": 0.37, "mean_states_per_eV_per_atom_in_ranges_from_the_fermi_level": {"−1.5 to 0 eV": 0.62, "−0.3 to 0 eV": 0.39, "0 to 0.3 eV": 0.36, "0 to 1.5 eV": 0.49}, "shares_at_the_fermi_level_percent": {"In 5p": 42, "La 5d": 23, "Ni 3d": 17, "In 5s": 10, "La 4f": 5, "the rest": 4}, "states_at_the_fermi_level_per_eV_per_atom_of_its_element": {"La 5d": 0.52, "La 4f": 0.11, "Ni 3d": 0.37, "In 5s": 0.055, "In 5p": 0.23}}, "ground_state": {"method": "r²SCAN", "program": "our DFT code", "energy_above_hull_meV_per_atom": 0, "magnetic_order": "none"}, "notes_on_the_results": {"notes": ["Within 1.5 eV of the Fermi level the density of states, per eV and atom and averaged over about 0.1 eV, is highest (1.41) at the lower end of that range. Within 1.5 eV of the Fermi level it is lowest (0.34) at +0.15 eV."]}, "run_times": {"this_property": ["Our DFT code, r²SCAN single point with density of states (12 atoms, 320 k-points, 2,025-point k-mesh for the density of states): 51 s on 16 vCPUs (AMD EPYC)."]}}